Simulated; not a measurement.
{"formula": "Ca4OCl6", "space_group": "P6_3mc", "property": "effective masses", "method": {"name": "r²SCAN without spin–orbit coupling or phonons, as the bare bands' conductivity masses, averaged over each edge's carriers at 300 K", "program": "The DFT code and BoltzTraP2 26.3.1", "known_error": "We have no test on bands as narrow as its holes', whose masses depend strongly on the functional, and whose real carriers often hop as small polarons, while in our tests the electrons' masses of 12 semiconductors were 8% off HSE06's."}, "notes": ["A carrier's mass is the harmonic mean over directions.", "The distance to the next band is the least at one k-point, among the states within 0.1 eV of the edge.", "The remaining notes are on the crystal's structure and ground state.", "The gap of a halide in r²SCAN is typically 25 to 35% too narrow, by our tests."], "structure": {"cell": {"a": 9.055, "c": 6.849}, "sites": [["Ca", "2b", "1/3", "2/3", 0], ["Ca", "6c", 0.1985, 0.8015, 0.4267], ["O", "2b", "1/3", "2/3", 0.3209], ["Cl", "6c", 0.1372, 0.8628, 0.0425], ["Cl", "6c", 0.4635, 0.5365, 0.7178]], "relaxed_in": "r²SCAN", "starting_structure": "a calculated one from the Materials Project"}, "values": {"electron_mass_mₑ": 3.0, "electron_masses_by_direction_mₑ": {"in the ab plane": 3.1, "along c": 2.8}, "electron_density_of_states_mass_mₑ": 5.0, "effective_density_of_conduction_states_at_300_K_per_cm3": 2.8e+20, "conduction_bottom_at": "Γ", "distance_to_the_next_conduction_band_eV": 0.0, "hole_mass_mₑ": 8.4, "hole_masses_by_direction_mₑ": {"in the ab plane": 8.7, "along c": 7.9}, "hole_density_of_states_mass_mₑ": 10, "effective_density_of_valence_states_at_300_K_per_cm3": 8e+20, "valence_top_at": "M", "distance_to_the_next_valence_band_eV": 0.0}, "ground_state": {"method": "r²SCAN", "program": "dft", "energy_above_hull_meV_per_atom": 0, "magnetic_order": "none"}, "run_times": {"this_property": ["r²SCAN single point with band energies, 5 runs (22 atoms, 36 k-points): from 15 s (bands at 20 k-points) to 85 s (bands at 320 k-points) on 16 vCPUs (AMD EPYC), summing to 4.3 min.", "r²SCAN single point with band energies (22 atoms, 36 k-points, bands at 13 k-points): 36 s on 4 vCPUs (AMD EPYC).", "BoltzTraP2, band interpolation and Boltzmann transport (22 atoms, 15 bands, 270 irreducible k-points): 16 s on 4 vCPUs (AMD EPYC).", "Together these used 73 vCPU-minutes."]}}